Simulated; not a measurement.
{"formula": "Sn3N4", "space_group": "Fd-3m", "property": "point defect", "of": {"defect": "S on N's site"}, "method": {"name": "HSE06 supercell at one k-point, with the atoms held where r²SCAN left them after a search in PBEsol, and corrected for its size", "program": "VASP 6.6.1, with our DFT code for the band gap and the permittivities, and pydefect 0.10.1 for the correction"}, "notes": ["Charges from +1 to −1 were calculated, in a supercell of 84 atoms whose images lie 11.1 Å apart. There, at one mean-value k-point, away from Γ, VASP relaxed ten defect structures with PBEsol, and then, with r²SCAN, the best at each charge that the defect held. A relaxation stops, often at its first step in the second functional, once it is predicted to gain under 4 meV more in the first or 8 meV in the second, and that gain is counted. One that runs out of steps may have up to 50 meV left. The size correction (after Kumagai and Oba) uses a static permittivity of 15.4.", "Only the nearest neighbours are listed, so longer bonds may be left out.", "A shallow level's depth isn't the hybrid's own, since the model takes its mass and permittivity from the study in r²SCAN."], "caution": "Some of these results are doubtful; see the notes after them.", "structure": {"origin_choice": 2, "cell": {"a": 9.037}, "sites": [["Sn", "8a", 0.125, 0.125, 0.125], ["Sn", "16d", 0.5, 0.5, 0.5], ["N", "32e", 0.259, 0.259, 0.259]], "relaxed_in": "r²SCAN", "starting_structure": "a calculated one from the Materials Project"}, "values": {"host_band_gap_eV": 1.64, "stable_charges": [1, 0], "transition_levels": [{"charges": "+1/0", "above_valence_band_eV": 1.64, "below_conduction_band_eV": 0.0, "kind": "shallow donor"}]}, "ground_state": {"method": "r²SCAN", "program": "our DFT code", "energy_above_hull_meV_per_atom": 89, "magnetic_order": "none"}, "notes_on_the_results": {"notes": ["VASP then ran HSE06 on two of the defect's structures and on the perfect cell, with the atoms held. Those are the states that were stable in r²SCAN or might become so, and the hybrid hasn't tested any other charge. The valence-band top is the perfect cell's highest level, moved by r²SCAN's step from its k-point to the true top, and the gap of 1.6 eV is HSE06's by our DFT code. These values leave out spin–orbit coupling, which hardly changes the ground state's gap.", "As the Fermi level rises through the gap, the defect's charge goes from +1 to 0. (+1/0) is shallow: no deeper state of its electron was found, and a hydrogen-like model with a calculated band mass of 0.13 free-electron masses binds it by under 0.01 eV. No negative state was found to be stable in the gap.", "Counting from the valence-band top, the study from r²SCAN's energies, in the same gap, has (+1/0) shallow, under 0.01 eV from the conduction-band bottom by a hydrogen-like model.", "At a charge of +1, it has 4 Sn at 2.39 to 2.50 Å, where N had 4 Sn at 2.10 to 2.18 Å, and lies 0.3 Å off the site.", "At a charge of −1 the extra electrons spread widely from each of the search's usual starting structures that settled in PBEsol, whose conduction band lies too low. So four distorted starting structures were relaxed again at a k-point where that band lies 0.99 eV higher. None gave a settled structure with those electrons localised in the gap. A DX centre isn't ruled out.", "The remaining notes are on the crystal's structure and ground state.", "At its size, the gap in r²SCAN is typically 20 to 40% too narrow, by our tests, and can be under half the real one."], "on_the_method": {"known_error": "Twenty donors' levels were 0.13 eV from measured ones on average, but the eight deeper than 0.1 eV were 0.3 off and the worst 1.2."}}, "run_times": {"this_property": ["Our DFT code, HSE06 single point with band energies (14 atoms, 5×5×5 k-mesh, bands at 1 k-point): 50 s on 16 vCPUs (AMD EPYC).", "Our DFT code, r²SCAN single point with band energies (14 atoms, 5×5×5 k-mesh, bands at 4 k-points): 6 s on 4 vCPUs (AMD EPYC).", "Our DFT code, r²SCAN DFPT Γ-point phonons, permittivity and Born charges with their ground state (14 atoms, 5×5×5 k-mesh, 7×7×7 k-mesh for the density and further k-points of its own for the field's response): 85 s on 4 vCPUs (AMD EPYC 9R45).", "pydefect, finite-size charge corrections, 11 runs: 2 to 3 s each on 4 vCPUs, summing to 28 s.", "Its runs, timed or not, include those on the perfect crystal, and the semilocal search for the defect's structures."]}}